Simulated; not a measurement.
{"formula": "BaCuCmS3", "space_group": "Cmcm", "property": "refractive index and optical absorption", "method": {"name": "r²SCAN by independent particles, moved to HSE06's gap, without excitons, local fields, phonons or spin–orbit coupling", "program": "dft", "known_error": "We have no test on magnets, and in our tests on 54 other crystals with direct gaps over 1.2 eV, it missed the refractive index measured below the gap by 3% on average."}, "notes": ["In a magnet one shift for all transitions is crude, and those within an ion's own shell, which colour many such crystals, are missing. If p, d or f levels of Cm form a band edge, spin–orbit coupling mixes them, which can brighten a weak or forbidden transition, though not one that parity forbids, and can shrink the spread between polarisations. r²SCAN misplaces the f levels of Cm, so the transitions from or to them are unreliable.", "Spin–orbit coupling, which is left out, narrows the band gap by an estimated 0.06 eV, and may move the onsets by as much.", "The onsets share the error of HSE06's gap. We have no test on such magnets, and in our tests on four magnetic dioxides of actinides HSE06 missed the measured gap by 0.3 eV on average.", "The remaining notes are on the crystal's structure and ground state.", "Nearly all the compounds of Cm from which the hull is built are copies of like elements' compounds, so a missing competing phase is likelier than usual.", "The gap in r²SCAN is typically 20 to 30% too narrow, by our tests.", "r²SCAN can choose the wrong magnetic order, or give one to a crystal that really has none."], "values": {"refractive_index_at_long_wavelengths": 2.47, "electronic_permittivity": 6.12, "refractive_index_at_589_nm": 2.64, "refractive_index_at_589_nm_by_polarisation": {"along a": 2.68, "along b": 2.56, "along c": 2.68}, "birefringence_at_long_wavelengths": 0.1, "birefringence_at_589_nm": 0.121, "abbe_number": null, "onset_of_direct_absorption_at_1_per_μm_eV": 2.71, "onset_above_band_gap_eV": 0.57, "onset_of_direct_absorption_at_10_per_μm_eV": 3.41, "direct_absorption_at_589_nm_per_μm": 0, "efficiency_of_an_ideal_solar_cell_0.5_μm_thick_by_direct_absorption_percent": 6.7}, "structure": {"cell": {"a": 4.06, "b": 13.537, "c": 10.434}, "sites": [["Ba", "4c", 0, 0.2559, 0.25], ["Cu", "4c", 0, 0.532, 0.25], ["Cm", "4a", 0, 0, 0], ["S", "4c", 0, 0.9338, 0.25], ["S", "8f", 0, 0.3671, 0.5689]], "relaxed_in": "r²SCAN", "starting_structure": "a guess, made by putting other elements into another crystal's structure, with its cell estimated from like compounds, by learned potentials and a fit to DFT's volumes"}, "ground_state": {"method": "r²SCAN", "program": "dft", "energy_above_hull_meV_per_atom": 0, "magnetic_order": "antiferromagnetic"}, "notes_on_the_results": {"notes": ["Every transition is moved up by 0.67 eV, which makes the least direct gap 2.35 eV, as in HSE06. The band gap in HSE06 is 2.15 eV, and without phonons nothing is absorbed between the two.", "The transition across r²SCAN's least direct gap is weak: its Kane energy 2|p|²/m is 0.03 eV, as a mean over polarisations (0.04 along a, 0.00 along b and 0.06 along c). That is summed over the 2 transitions within about 0.03 eV of the lowest. The first transition at that point whose mean Kane energy is 1 eV or more lies 1.15 eV higher.", "Direct absorption that is under 1 per μm, but can still matter in a thick piece, begins at the least direct gap of 2.35 eV.", "Some polarisation reaches 1 per μm at 2.65 eV, and at 3.03 eV all of them do, a spread of 0.38 eV. By axis, it is first reached at 2.82 eV along a, 2.65 eV along b and 3.03 eV along c.", "Up to 9 eV, the mean ε₂, smoothed by 0.1 eV, has peaks of 5.1 at 3.8 eV, 8.5 at 4.6 eV and 7.1 at 8.0 eV.", "The mean index rises by 0.1658 from 656 to 486 nm, for an Abbe number of 9.9, which doesn't count, since the crystal absorbs at or near those wavelengths.", "Sunlight (AM1.5G) offers 11.6 mA/cm² above the band gap of 2.15 eV, of which a film 500 nm thick on a mirror, with no reflection at its front, absorbs 4.0 by direct transitions. With only the radiative loss of a perfect absorber with that gap, a film's efficiency would be 6.7%."]}, "run_times": {"this_property": ["HSE06 single point with band energies (24 atoms, 12 k-points, bands at 6 k-points, spin-polarised): 13 min on 16 vCPUs (Intel Xeon).", "r²SCAN single point with independent-particle optics, 2 runs (24 atoms, 72 k-points, spin-polarised): 71 s (1 k-point for the optics, 109 empty bands) and 49 min (174 empty bands, k·p interpolation between the k-points) on 16 vCPUs (Intel Xeon).", "Together these used 17 vCPU-hours."]}}